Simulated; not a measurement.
{"material": "amorphous SiO₂/largely crystalline HfO₂ with an oxide layer of 50% Li and 50% Ti", "family": "dipole layers between amorphous silica and largely crystalline hafnia", "design": {"dopant": "Li", "codopant": "Ti", "share": 50}, "added_cations_1e14_per_cm2": {"Li": 3.63, "Ti": 3.63}, "method": "Learned potentials made this structure. NEP89 quenched the two films, and PET-MAD relaxed them, and then, with every mass set to 25 u, melted the middle of the stack at 5000 K, held it at 3200 K for 4.5 ps, cooled it to 1400 K in 9 ps and then to 100 K, and relaxed it. r²SCAN at 500 eV (PAW, Γ point, dipole correction) then relaxed it for up to 12 steps, towards 0.12 eV/Å. Atoms tagged 0 stayed where the potentials put them, and those tagged 2 moved as one body. The undoped stacks' and crystalline oxides' values were calculated beforehand in the DFT code, with the same PAW files. A threshold shift is the vacuum step of a blank, which is the same stack with a layer of HfO₂, less this stack's.", "check_against_measurements": "This method missed its check: for six elements, differences between mean shifts were 0.32 V off, where 0.25 was allowed and predicting no change gives 0.44. That supports a large change's direction, and not its size. The other quantities are unchecked. No measured shift was compared for Li. Measured with Ti alone, in other stacks: about +0.25 V for 1 nm of its oxide (Maeng et al., Applied Physics Letters 96, 082905, 2010).", "limits": "There is no silicon channel, gate metal or fixed charge, and the layer was put at the interface by hand. The potentials have no explicit long-range electrostatics. PET-MAD's energies favour large dipoles more than r²SCAN's do, so it probably exaggerates differences between layers. The slab's free faces can set its gap. The melt's height is fixed by an assumed volume for each oxide, which the added thickness mostly repeats.", "note": "This is one small glass. Its step scatters from glass to glass by 0.6 to 1.2 V, depending on the layer, so only the mean of many is a prediction. A state's shares are as the DFT code divides it among the atoms, and another division would give other shares.", "zero_of_the_shifts": "The blank only adds HfO₂ to HfO₂, which should shift nothing, yet its vacuum step lies 0.26 ± 0.05 V from that of the stack with no layer, for an unknown cause. So the zero of these shifts is unsure by about that much, and those from the blank were mostly more negative than the measured ones.", "threshold_shift_of_all_cells_V": {"mean": -0.652, "standard_error": 0.075, "cells": 128, "mean_from_the_stack_with_no_layer": -0.387}, "r2SCAN": {"vacuum_step_hafnia_less_silica_eV": -0.705, "slab_gap_eV": 3.25, "highest_filled_state_shares": {"Si": 0.0, "O": 0.95, "Hf": 0.04, "Ti": 0.01, "Li": 0.0}, "lowest_empty_state_shares": {"Si": 0.01, "O": 0.2, "Hf": 0.02, "Ti": 0.77, "Li": 0.0}, "threshold_shift_V": -0.921, "largest_force_left_eV_per_angstrom": 0.075, "dopants": {"Li": {"effective_coordination_number": 3.57, "oxygen_bond_angstrom": 2.002, "share_of_its_oxygens_on_Si": 0.31, "share_of_its_oxygens_on_Hf": 0.88}, "Ti": {"effective_coordination_number": 4.56, "oxygen_bond_angstrom": 1.879, "share_of_its_oxygens_on_Si": 0.28, "share_of_its_oxygens_on_Hf": 0.83}}, "Si_O_Si_bridges": 43, "oxygens_on_one_Si": 10, "O_O_bonds": 0}, "structure_from_the_learned_potentials": {"cell_angstrom": [10.5, 10.5, 28.0], "elements": "Si Si O O Si O O Si O Si Si Si O O O O Si Si O O O O Si O O O O O Si O Si O O O O O Si O Si O Si O O O O O O O O O Si O Si Si Si Si O Si O O O O O Si Si O O O O O O Si O O O O O O Hf O O O O O Hf O O Hf O Hf O O Hf O O O Hf Hf O Hf Hf O O Hf O O O O Hf Hf O Hf Hf Hf O O O O Hf O O O O O O O Hf O Hf Hf O O Hf O O O O Hf Hf Hf O Hf O O O Ti O Ti O O Li Li Ti O O O Li O Li O O Ti", "tags": "100111101110010111010010101001011010100111000111111010001110000100111010112212212112222221111121121222211212222121211112221111112122212121211122111111111111111111", "positions_angstrom": [[3.071, 3.74, 13.097], [10.06, 7.42, 6.21], [2.42, 7.739, 7.349], [3.625, 7.926, 9.611], [8.318, 1.31, 14.09], [0.772, 3.362, 9.488], [6.276, 4.952, 10.451], [6.4, 3.985, 6.757], [6.016, 10.395, 10.718], [2.866, 1.565, 15.418], [8.702, 2.355, 11.233], [7.18, 6.887, 5.904], [9.618, 8.591, 7.262], [2.702, 4.991, 14.042], [2.889, 2.609, 8.273], [0.74, 9.521, 9.812], [1.165, 2.575, 10.87], [7.64, 4.818, 9.565], [6.654, 5.325, 5.814], [1.418, 0.796, 15.426], [2.307, 5.9, 5.553], [6.117, 7.909, 5.173], [5.158, 3.876, 10.913], [0.992, 3.598, 6.747], [3.944, 4.256, 9.94], [8.722, 7.001, 5.344], [9.537, 8.057, 11.141], [6.251, 1.048, 8.32], [8.091, 9.01, 7.627], [7.499, 4.314, 15.667], [3.432, 8.661, 8.199], [2.003, 1.198, 10.459], [4.57, 3.84, 12.42], [0.709, 1.144, 8.194], [8.52, 3.816, 10.519], [4.889, 4.062, 7.326], [8.171, 7.815, 10.287], [2.571, 5.163, 8.027], [4.986, 8.916, 5.798], [1.746, 7.965, 11.574], [1.6, 0.223, 9.18], [10.263, 2.158, 11.556], [0.806, 8.001, 5.306], [0.138, 6.085, 6.971], [6.625, 2.439, 6.175], [6.337, 9.488, 13.269], [8.129, 1.331, 10.113], [6.823, 7.941, 11.212], [9.458, 2.295, 14.61], [8.263, 6.325, 9.626], [3.35, 7.82, 11.173], [2.778, 10.134, 8.191], [0.403, 8.927, 11.293], [1.266, 2.675, 8.082], [3.678, 4.028, 8.393], [6.469, 0.862, 6.696], [3.639, 6.544, 12.063], [5.918, 9.177, 11.747], [5.738, 2.419, 10.51], [7.447, 4.266, 7.956], [7.717, 10.283, 6.64], [4.834, 8.659, 7.405], [3.55, 8.438, 5.112], [6.536, 1.158, 9.894], [1.484, 5.181, 6.801], [7.299, 7.582, 7.39], [2.002, 3.473, 11.9], [8.032, 9.081, 9.24], [7.904, 1.92, 12.618], [5.354, 0.035, 5.771], [4.271, 9.021, 11.834], [2.321, 7.546, 5.734], [7.093, 0.999, 15.176], [5.128, 0.579, 18.422], [3.693, 4.376, 22.837], [6.139, 7.87, 22.885], [7.815, 0.914, 19.208], [6.458, 6.118, 21.073], [7.575, 0.87, 21.353], [0.193, 3.312, 17.067], [3.738, 6.115, 20.877], [8.296, 6.327, 17.245], [2.684, 7.799, 19.263], [8.992, 9.618, 20.876], [7.576, 4.369, 21.359], [8.946, 7.87, 22.834], [3.692, 0.871, 22.828], [2.327, 7.867, 21.355], [6.134, 0.866, 22.878], [9.484, 2.712, 18.831], [10.406, 8.843, 16.281], [2.929, 2.368, 16.846], [9.745, 6.961, 15.69], [5.707, 9.079, 16.017], [8.94, 0.872, 22.829], [2.878, 5.626, 17.23], [2.42, 6.963, 13.676], [10.24, 6.118, 22.462], [0.383, 6.237, 17.328], [2.327, 4.369, 21.359], [4.992, 9.616, 22.456], [6.457, 2.62, 21.07], [1.212, 9.619, 21.075], [6.7, 4.371, 17.543], [10.375, 8.124, 19.012], [6.138, 4.365, 22.888], [8.218, 2.592, 17.292], [8.986, 2.623, 20.876], [4.989, 6.117, 22.464], [2.324, 0.87, 21.357], [3.737, 2.626, 20.878], [9.457, 6.348, 18.899], [7.578, 7.868, 21.358], [3.993, 2.548, 18.636], [1.208, 6.118, 21.068], [7.84, 9.695, 17.208], [5.6, 2.705, 17.242], [7.902, 7.828, 15.216], [9.242, 9.725, 18.763], [8.944, 4.376, 22.834], [3.74, 9.616, 20.872], [1.207, 2.619, 21.067], [2.687, 0.875, 19.209], [5.152, 8.05, 18.606], [2.491, 4.063, 19.167], [10.352, 0.879, 18.598], [0.522, 9.7, 14.546], [10.016, 5.11, 14.992], [10.239, 9.617, 22.464], [4.085, 6.189, 18.702], [0.889, 7.866, 22.884], [0.883, 0.87, 22.886], [4.989, 2.618, 22.463], [4.036, 0.461, 15.159], [0.887, 4.366, 22.885], [7.905, 4.386, 19.188], [3.696, 7.869, 22.827], [3.757, 9.597, 18.82], [10.238, 2.619, 22.461], [6.779, 7.791, 17.389], [5.622, 6.077, 17.128], [6.81, 1.047, 17.367], [6.463, 9.617, 21.065], [8.986, 6.12, 20.876], [2.51, 9.146, 14.086], [7.2, 9.446, 14.861], [10.489, 4.55, 19.192], [1.325, 4.623, 17.779], [8.916, 10.266, 14.171], [3.016, 2.432, 14.048], [1.352, 1.15, 17.506], [1.35, 7.971, 17.772], [9.193, 3.703, 15.7], [0.501, 7.521, 14.153], [3.807, 7.282, 15.04], [7.81, 7.884, 19.205], [3.425, 0.025, 13.082], [5.038, 4.381, 18.961], [4.028, 5.586, 15.741], [0.398, 9.949, 12.5], [2.864, 9.24, 17.024], [3.815, 9.101, 15.529]]}, "structure_after_r2SCAN": {"cell_angstrom": [10.5, 10.5, 28.0], "elements": "Si Si O O Si O O Si O Si Si Si O O O O Si Si O O O O Si O O O O O Si O Si O O O O O Si O Si O Si O O O O O O O O O Si O Si Si Si Si O Si O O O O O Si Si O O O O O O Si O O O O O O Hf O O O O O Hf O O Hf O Hf O O Hf O O O Hf Hf O Hf Hf O O Hf O O O O Hf Hf O Hf Hf Hf O O O O Hf O O O O O O O Hf O Hf Hf O O Hf O O O O Hf Hf Hf O Hf O O O Ti O Ti O O Li Li Ti O O O Li O Li O O Ti", "tags": "100111101110010111010010101001011010100111000111111010001110000100111010112212212112222221111121121222211212222121211112221111112122212121211122111111111111111111", "positions_angstrom": [[3.114, 3.704, 13.066], [10.06, 7.42, 6.21], [2.42, 7.739, 7.349], [3.676, 7.896, 9.576], [8.419, 1.253, 14.025], [0.786, 3.369, 9.483], [6.306, 4.956, 10.446], [6.4, 3.985, 6.757], [6.047, 10.381, 10.7], [2.986, 1.489, 15.331], [8.734, 2.338, 11.203], [7.18, 6.887, 5.904], [9.618, 8.591, 7.262], [2.768, 4.954, 14.014], [2.889, 2.609, 8.273], [0.766, 9.497, 9.783], [1.189, 2.572, 10.859], [7.664, 4.811, 9.558], [6.654, 5.325, 5.814], [1.544, 0.718, 15.38], [2.307, 5.9, 5.553], [6.117, 7.909, 5.173], [5.193, 3.874, 10.899], [0.992, 3.598, 6.747], [3.975, 4.25, 9.929], [8.722, 7.001, 5.344], [9.585, 8.028, 11.121], [6.251, 1.048, 8.32], [8.091, 9.01, 7.627], [7.673, 4.231, 15.563], [3.432, 8.661, 8.199], [2.021, 1.198, 10.438], [4.614, 3.816, 12.402], [0.709, 1.144, 8.194], [8.54, 3.799, 10.497], [4.889, 4.062, 7.326], [8.217, 7.793, 10.272], [2.571, 5.163, 8.027], [4.986, 8.916, 5.798], [1.804, 7.917, 11.517], [1.602, 0.22, 9.174], [10.291, 2.141, 11.532], [0.806, 8.001, 5.306], [0.138, 6.085, 6.971], [6.625, 2.439, 6.175], [6.396, 9.471, 13.229], [8.162, 1.316, 10.08], [6.864, 7.913, 11.182], [9.604, 2.208, 14.503], [8.306, 6.309, 9.6], [3.403, 7.781, 11.133], [2.778, 10.134, 8.191], [0.463, 8.884, 11.261], [1.266, 2.675, 8.082], [3.678, 4.028, 8.393], [6.469, 0.862, 6.696], [3.711, 6.498, 12.003], [5.968, 9.152, 11.718], [5.782, 2.422, 10.494], [7.447, 4.266, 7.956], [7.717, 10.283, 6.64], [4.834, 8.659, 7.405], [3.55, 8.438, 5.112], [6.565, 1.15, 9.888], [1.484, 5.181, 6.801], [7.299, 7.582, 7.39], [2.037, 3.48, 11.867], [8.061, 9.068, 9.236], [7.946, 1.882, 12.581], [5.354, 0.035, 5.771], [4.324, 8.981, 11.794], [2.321, 7.546, 5.734], [7.221, 0.94, 15.12], [5.307, 0.495, 18.328], [3.893, 4.297, 22.726], [6.338, 7.791, 22.774], [8.005, 0.835, 19.098], [6.658, 6.039, 20.962], [7.775, 0.791, 21.242], [0.367, 3.233, 16.959], [3.937, 6.036, 20.766], [8.458, 6.265, 17.141], [2.868, 7.715, 19.147], [9.192, 9.539, 20.765], [7.776, 4.29, 21.248], [9.146, 7.791, 22.723], [3.892, 0.792, 22.717], [2.526, 7.788, 21.244], [6.333, 0.786, 22.767], [9.665, 2.634, 18.721], [10.526, 8.755, 16.218], [3.108, 2.284, 16.752], [9.878, 6.869, 15.587], [5.848, 9.015, 15.951], [9.14, 0.793, 22.718], [3.053, 5.548, 17.124], [2.523, 6.916, 13.624], [10.44, 6.039, 22.351], [0.55, 6.162, 17.201], [2.527, 4.29, 21.248], [5.191, 9.537, 22.346], [6.657, 2.541, 20.96], [1.412, 9.54, 20.964], [6.87, 4.292, 17.447], [10.558, 8.042, 18.926], [6.337, 4.286, 22.778], [8.388, 2.528, 17.19], [9.185, 2.544, 20.766], [5.189, 6.038, 22.354], [2.523, 0.791, 21.246], [3.936, 2.547, 20.767], [9.642, 6.272, 18.789], [7.778, 7.789, 21.247], [4.177, 2.47, 18.535], [1.408, 6.038, 20.957], [7.998, 9.611, 17.091], [5.778, 2.624, 17.157], [8.044, 7.748, 15.083], [9.427, 9.635, 18.642], [9.144, 4.297, 22.724], [3.94, 9.537, 20.761], [1.406, 2.54, 20.956], [2.868, 0.797, 19.099], [5.33, 7.975, 18.523], [2.677, 3.987, 19.055], [10.522, 0.799, 18.49], [0.628, 9.64, 14.494], [10.177, 5.032, 14.868], [10.439, 9.538, 22.353], [4.259, 6.111, 18.599], [1.088, 7.787, 22.774], [1.082, 0.791, 22.775], [5.188, 2.539, 22.352], [4.152, 0.398, 15.006], [1.087, 4.287, 22.774], [8.1, 4.312, 19.074], [3.896, 7.79, 22.716], [3.939, 9.52, 18.72], [10.438, 2.54, 22.35], [6.935, 7.718, 17.309], [5.789, 6.004, 17.029], [6.987, 0.97, 17.287], [6.662, 9.538, 20.954], [9.186, 6.041, 20.765], [2.61, 9.075, 14.027], [7.339, 9.363, 14.795], [10.682, 4.475, 19.086], [1.498, 4.546, 17.671], [9.02, 10.206, 14.092], [3.06, 2.374, 13.971], [1.554, 1.06, 17.462], [1.517, 7.889, 17.669], [9.363, 3.626, 15.598], [0.598, 7.476, 14.06], [3.963, 7.232, 14.936], [7.994, 7.809, 19.096], [3.554, -0.038, 13.057], [5.226, 4.308, 18.861], [4.227, 5.554, 15.648], [0.499, 9.914, 12.456], [3.027, 9.174, 16.929], [3.964, 9.036, 15.434]]}, "run_times": ["melt and quench of 2 cells with the learned potential PET-MAD, 64 runs (162 atoms): 2,114 to 5,623 s each on 4 vCPUs (AMD EPYC, Intel Xeon).", "r²SCAN relaxation, 128 runs (162 atoms): 72 to 1,006 s each on 16 vCPUs (AMD EPYC, Intel Xeon).", "HSE06 single point, 4 runs (162 atoms): 407 to 1,090 s each on 16 vCPUs (AMD EPYC, Intel Xeon)."]}